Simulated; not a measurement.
{"formula": "Sc5Sn2Si2", "space_group": "Cmce", "property": "Mössbauer parameters", "of": {"nucleus": "119Sn"}, "method": {"name": "r²SCAN", "program": "dft", "known_error": "In our tests its isomer shifts missed 27 measured ones by 0.12 mm/s on average, and its splittings were typically a quarter off, and too large for tin(II)."}, "notes": ["The parameters are for atoms at rest. Velocities are for the γ ray of 23.87 keV. The splitting has the sign of eQVzz, for the excited level's tabulated quadrupole moment Q of −132 mb (Stone, IAEA, INDC(NDS)-0833, 2021).", "The isomer shift is against CaSnO₃ or SnO₂, from the density at the nucleus by a straight line that is fitted to the measured shifts of 27 sites. How well it ranks similar crystals hasn't been tested.", "Spin–orbit coupling is left out, which can move the gradients at and beside Sn. In our tests it moved some heavy elements' by next to nothing, and Bi's in Bi₂Se₃ by over half."], "structure": {"cell": {"a": 14.335, "b": 7.375, "c": 7.302}, "sites": [["Sc", "4a", 0, 0, 0], ["Sc", "16g", 0.1249, 0.1715, 0.3281], ["Sn", "8d", 0.2132, 0, 0], ["Si", "8f", 0, 0.1267, 0.6267]], "relaxed_in": "r²SCAN", "starting_structure": "a calculated one from the Alexandria database"}, "values": {"sites": {"Sn": {"isomer_shift_mm_per_s": 1.96, "quadrupole_splitting_mm_per_s": -1.3, "Vzz_1e21_V_per_m2": 15.4, "asymmetry": 0.38, "Vzz_axis": "at 88° to its shortest bond (to Sc)"}}}, "ground_state": {"method": "r²SCAN", "program": "dft", "energy_above_hull_meV_per_atom": 21, "magnetic_order": "none"}, "notes_on_the_results": {"notes": ["By Löwdin's projections, Sn's valence shell holds 1.47 s and 3.35 p electrons, of which the p orbital along the axis of Vzz holds 1.00 electrons, and the two across it 1.17 each on average. These counts move charge from anions to cations, so they compare only between sites with like neighbours, and to about 0.03 electron. In our tests an imbalance of under 0.2 electron followed the gradient poorly. In a few test crystals an s electron was worth about +3.6 mm/s of shift, and a p electron −0.4."]}, "run_times": {"this_property": ["r²SCAN single point with electric field gradients, 2 runs (18 atoms): 15 s (256 k-points) and 22 s (560 k-points) on 16 vCPUs (AMD EPYC).", "r²SCAN single point (18 atoms, 256 k-points): 23 s on 16 vCPUs (AMD EPYC).", "Together these used 16 vCPU-minutes."]}}